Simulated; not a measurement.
{"formula": "SiO2", "space_group": "P3_221", "property": "a dopant's or impurity's charge states, levels and formation energy", "of": {"defect": "interstitial Cu"}, "series": ["Guests between the atoms in SiO2 (P3_221)", "Cu between the atoms in different crystals"], "results": {"r²SCAN": {"method": {"name": "r²SCAN supercell at one k-point, searched from several starting structures in PBEsol, with more supplied afterwards, corrected for its size, and set against HSE06's band edges, with the energies of the states that are stable or nearly so from a larger supercell of 162 atoms", "program": "VASP 6.6.1 for the supercells and the alignment of the band edges, and our DFT code for the host's permittivities, gap in HSE06 and competing phases, with our own scripts for the search, the relaxations and the size correction", "known_error": "As it's run here, against 10 measured levels of interstitials (all in Si or Ge), this method was 0.08 eV off on average, or 7% of the gap (18% at worst), where guessing mid-gap is 27% off. Any that it didn't find in the gap (2) count as at its edge. That passed our mark. The tests of the method as it's run here weren't blind: the calculation, and our rules for which values count, were refined after results on those cases had been seen, though nothing was fitted to them. Formation energies were checked only for 8 interstitial 3d metals in Si, and were 0.43 eV (16%) from measured ones on average, and mostly too low.", "formation_energies": "They are VASP's, all lowered by 0.06 eV, which is our DFT code's difference from it on single points at a charge of +1, each with its own elements. That is because VASP's PAW files here are lighter. At a charge of +2 the shifted energy still lies about 0.11 eV above our DFT code's."}, "values": {"host_band_gap_in_HSE06_eV": 7.79, "stable_charges": [2, 1, -1], "transition_levels": [{"charges": "+2/+1", "above_valence_band_eV": 1.37, "below_conduction_band_eV": 6.42}, {"charges": "+1/-1", "above_valence_band_eV": 5.86, "below_conduction_band_eV": 1.93}], "formation_energy_with_fermi_level_at_valence_band_top_eV": {"+2": -3.05, "+1": -1.67, "0": 4.66, "-1": 10.05}, "formation_energy_with_fermi_level_in_mid_gap_eV": 2.22, "growth_for_these_energies": {"favours_the_defect": "most", "chemical_potentials_from_elements_at_0_K_eV": {"Cu": 0.0}, "in_equilibrium_with": ["elemental Cu"]}, "unpaired_electrons": {"+2": 1, "+1": 0, "-1": 0}, "capture_of_a_carrier": {"charge_before": -1, "captures": "hole", "zero_phonon_line_eV": 5.39, "relaxation_energy_eV": 2.5, "mean_phonon_energy_meV": null, "huang_rhys_factor": null, "classical_barrier_to_nonradiative_capture_eV": null, "emission_peak_if_radiative_eV": 2.89, "emission_width_at_300_K_eV": null}}, "bader_charges": {"method": "Bader's partition of r²SCAN's density in our DFT code, on VASP's structures and spins, in units of e. They are usually much smaller than formal charges.", "by_the_cell's_charge": {"+2": {"guest": 1.27, "nearest_neighbours": [{"element": "O", "count": 4, "mean_charge": -1.6, "in_the_perfect_crystal": -1.68}]}, "+1": {"guest": 0.73, "nearest_neighbours": [{"element": "O", "count": 2, "mean_charge": -1.63, "in_the_perfect_crystal": -1.68}]}, "−1": {"guest": 0.18, "nearest_neighbours": [{"element": "Si", "count": 1, "mean_charge": 2.4, "in_the_perfect_crystal": 3.37}, {"element": "O", "count": 1, "mean_charge": -1.67, "in_the_perfect_crystal": -1.68}]}}}, "second_code": {"method": "Our DFT code repeated the stable states in r²SCAN as single points on VASP's structures and spins, with its own PAW files and its own energies of the elements. It then searched each for a lower electronic state, with the spin free and the atoms held. The structures, the band edges, any change in a larger supercell and any hydrogen-like estimate are taken from the first calculation, so those aren't checked.", "levels_above_valence_band": {"(+2/+1)": {"VASP_eV": 1.37, "dft_eV": 1.48, "difference_as_percent_of_the_gap": 1.4}, "(+1/−1)": {"VASP_eV": 5.86, "dft_eV": 5.86, "difference_as_percent_of_the_gap": -0.1}}, "formation_energy_from_the_elements_in_mid_gap": {"VASP_eV": 2.28, "dft_eV": 2.22, "difference_as_percent": -2.4}, "search_by_charge": {"+2": "It found no state more than 0.05 eV lower.", "+1": "It found no state more than 0.05 eV lower.", "−1": "It found no state more than 0.05 eV lower."}}, "g0w0": {"method": "Our DFT code ran G₀W₀ from r²SCAN, without spin–orbit coupling, on the host's own cell, with a k-mesh of 3×3×3, and on the defect's closed shells, with the supercell's 72 sites and one k-point. A closed shell's quasiparticle gives the level with the atoms held, and our own code corrects that for the cell's size, taking its charge as a point. VASP's energy of the relaxation that follows is added where an electron leaves, and subtracted where one arrives. A level that takes several electrons at once is the mean of its steps. These levels weren't converged in the cell's size or checked against measurements, and a d or f level can depend strongly on the functional from which G₀W₀ starts.", "host's_gap_eV": 9.7, "levels": {"(+2/+1)": {"r²SCAN's_level_as_percent_of_HSE06's_gap": 18, "G₀W₀'s_level_above_its_valence_band_eV": 2.69, "as_percent_of_its_gap": 28, "steps": [{"from_charge": 1, "to_charge": 2, "G₀W₀'s_level_with_the_atoms_held_eV": 1.85, "r²SCAN's_relaxation_energy_eV": 0.85, "change_in_a_larger_supercell_eV": -0.01}]}, "(+1/−1)": {"r²SCAN's_level_as_percent_of_HSE06's_gap": 75, "G₀W₀'s_level_above_its_valence_band_eV": 7.17, "as_percent_of_its_gap": 74, "steps": [{"from_charge": 1, "to_charge": 0, "G₀W₀'s_level_with_the_atoms_held_eV": 8.94, "r²SCAN's_relaxation_energy_eV": 1.16}, {"from_charge": -1, "to_charge": 0, "G₀W₀'s_level_with_the_atoms_held_eV": 3.95, "r²SCAN's_relaxation_energy_eV": 2.5, "change_in_a_larger_supercell_eV": 0.11}]}}}}, "HSE06": {"method": {"name": "HSE06 supercell at one k-point, with the atoms relaxed from where r²SCAN left them after a search in PBEsol, and from the structures that were supplied afterwards, and corrected for its size, with r²SCAN's changes of energy in a larger supercell of 162 atoms", "program": "Our DFT code, after the semilocal runs in VASP 6.6.1, with our own scripts for the search, the relaxations and the size correction", "known_error": "As it's run here, against 9 measured levels of interstitials (all in Si or Ge), this method was 0.13 eV off on average, or 12% of the gap (28% at worst), where guessing mid-gap is 26% off. Any that it didn't find in the gap (2) count as at its edge. That missed our pass mark, since it lacked over a fifth of the levels. It gave no value for 1 more. The tests of the method as it's run here weren't blind: the calculation, and our rules for which values count, were refined after results on those cases had been seen, though nothing was fitted to them."}, "values": {"host_band_gap_eV": 7.82, "stable_charges": [2, 1, -1], "transition_levels": [{"charges": "+2/+1", "above_valence_band_eV": 1.46, "below_conduction_band_eV": 6.36}, {"charges": "+1/-1", "above_valence_band_eV": 5.87, "below_conduction_band_eV": 1.95}], "capture_of_a_carrier": {"charge_before": 2, "captures": "electron", "zero_phonon_line_eV": 6.36, "relaxation_energy_eV": 1.26, "mean_phonon_energy_meV": 83, "huang_rhys_factor": 15.1, "classical_barrier_to_nonradiative_capture_eV": 5.18, "emission_peak_if_radiative_eV": 5.1, "emission_width_at_300_K_eV": 0.79}}}, "DD-RSH-CAM": {"method": {"name": "DD-RSH-CAM supercell at one k-point, with the atoms relaxed from where r²SCAN left them after a search in PBEsol, and from the structures that were supplied afterwards, and corrected for its size, with r²SCAN's changes of energy in a larger supercell of 162 atoms", "program": "Our DFT code, after the semilocal runs in VASP 6.6.1, with our own scripts for the search, the relaxations and the size correction", "known_error": "As it's run here, against 9 measured levels of interstitials (all in Si or Ge), this method was 0.23 eV off on average, or 20% of the gap (54% at worst), and mostly too high, where guessing mid-gap is 26% off. Any that it didn't find in the gap (2) count as at its edge. That missed our pass mark, since it lacked over a fifth of the levels. It gave no value for 1 more. The tests of the method as it's run here weren't blind: the calculation, and our rules for which values count, were refined after results on those cases had been seen, though nothing was fitted to them."}, "values": {"host_band_gap_eV": 10.96, "stable_charges": [2, 1, -1], "transition_levels": [{"charges": "+2/+1", "above_valence_band_eV": 4.51, "below_conduction_band_eV": 6.46}, {"charges": "+1/-1", "above_valence_band_eV": 8.21, "below_conduction_band_eV": 2.76}], "capture_of_a_carrier": {"charge_before": 2, "captures": "electron", "zero_phonon_line_eV": 6.46, "relaxation_energy_eV": 1.31, "mean_phonon_energy_meV": 90, "huang_rhys_factor": null, "classical_barrier_to_nonradiative_capture_eV": 5.06, "emission_peak_if_radiative_eV": 5.15, "emission_width_at_300_K_eV": 0.83}}}}, "agreement": "The functionals r²SCAN, HSE06 and DD-RSH-CAM agree that this defect can turn positive (a donor level) or negative (an acceptor level), and that it is stable at a charge of +2, +1 and −1. A level counts here however deep it is, and needn't dope the crystal. Of the levels that can be compared, (+2/+1) differs most: r²SCAN, HSE06 and DD-RSH-CAM put it 18%, 19% and 41% of the way up their gaps, and differ by 23% of the gap. These results aren't independent: they share the structures that were supplied, the hybrids otherwise start from r²SCAN's structures and spins, or from each other's, and try no other charge, and r²SCAN takes HSE06's band edges.", "formation_energy_from_the_elements_in_mid_gap": {"about": "The guest comes from its element at 0 K, and any atom that it replaces returns to its own, so no compound limits their chemical potentials. The Fermi level is in the middle of HSE06's gap, and each method has its own lowest charge there. The elements have r²SCAN's structures and magnetic orders in each method, but for weak moments and moves worth under 0.05 eV, and any change that r²SCAN found in a larger supercell is added in each. Unless it's noted otherwise, the r²SCAN and rev-vdW-DF2 values are VASP's, shifted by our DFT code's difference from it on single points in r²SCAN. The HSE06 value comes from the same code and supercells as its levels, with no dispersion forces. The rev-vdW-DF2 value comes from single points in VASP on r²SCAN's structures and spins, at each charge within 0.5 eV of the lowest in r²SCAN. HSE06's and rev-vdW-DF2's formation energies haven't been checked against measurements.", "r²SCAN": {"program": "VASP, shifted towards our DFT code", "charge": 1, "energy_eV": 2.22}, "HSE06": {"program": "our DFT code", "charge": 1, "energy_eV": 2.02, "by_charge_with_fermi_level_at_valence_band_top_eV": {"+2": -3.35, "+1": -1.89, "−1": 9.85}}, "rev-vdW-DF2": {"program": "VASP, shifted towards our DFT code", "charge": 1, "energy_eV": 2.14}, "agreement": {"on_the_sign": "they agree", "spread_eV": 0.2, "spread_as_percent_of_the_mean_size": 9}}, "explaining_quantities": {"about": "These are for the first supercell, and the charges that came out stable, except those whose energy is only an estimate. Each functional relaxes from the last one's structure, and stops once it's predicted to gain under 8 meV more (16 in r²SCAN, after its first step), so distances may be a few hundredths of an Å off its own minimum, or still the last one's. One k-point can split bonds that should be equal, by as much as 6% for a soft centre in a narrow gap, and so a splitting of that size doesn't show a real distortion. A guest's move off its site may be false too. Orbitals are Kohn–Sham ones at the supercell's one k-point, which misses the band edges, and count from that functional's own valence-band top with no correction for the cell's charge, so they aren't transition levels. The nearest atoms needn't all be bonded.", "host_band_edges_on_r²SCAN's_structure_with_the_mean_potentials_aligned": {"r²SCAN": {"valence_band_top_eV": 0.0, "conduction_band_bottom_eV": 6.6}, "HSE06": {"valence_band_top_eV": -0.89, "conduction_band_bottom_eV": 6.9}}, "host_static_permittivity_in_r²SCAN_principal_values": [4.4, 4.4, 4.6], "r²SCAN": {"moments_and_shares": "within VASP's atomic spheres", "by_charge": {"+2": {"no_atom_moved_in_this_functional": true, "nearest_atoms_Å": {"O": [1.9, 1.9, 2.27, 2.28]}, "largest_move_of_a_host_atom_Å": 0.36, "the_cell's_moment_μB": 1, "moment_on_the_guest_μB": 0.68, "highest_filled_orbital": {"eV": -0.11, "percent_on_the_guest": 0}, "lowest_empty_orbital": {"eV": 0.87, "percent_on_the_guest": 73}}, "+1": {"no_atom_moved_in_this_functional": true, "nearest_atoms_Å": {"O": [1.9, 1.9, 2.57, 2.59]}, "largest_move_of_a_host_atom_Å": 0.16, "the_cell's_moment_μB": 0, "highest_filled_orbital": {"eV": 2.39, "percent_on_the_guest": 88}, "lowest_empty_orbital": {"eV": 6.52, "percent_on_the_guest": 34}}, "-1": {"nearest_atoms_Å": {"O": [2.13, 2.75], "Si": [2.2, 2.73]}, "largest_move_of_a_host_atom_Å": 2.36, "the_cell's_moment_μB": 0, "highest_filled_orbital": {"eV": 2.83, "percent_on_the_guest": 79}, "lowest_empty_orbital": {"eV": 6.88, "percent_on_the_guest": 17}}}}, "HSE06": {"moments_and_shares": "Hirshfeld's and Voronoi's, in our DFT code", "by_charge": {"+2": {"nearest_atoms_Å": {"O": [1.89, 1.89, 2.26, 2.26]}, "largest_move_of_a_host_atom_Å": 0.37, "the_cell's_moment_μB": 1, "moment_on_the_guest_μB": 0.78, "highest_filled_orbital": {"eV": -0.12, "percent_on_the_guest": 0}, "lowest_empty_orbital": {"eV": 2.95, "percent_on_the_guest": 76}}, "+1": {"nearest_atoms_Å": {"O": [1.91, 1.91, 2.57, 2.58]}, "largest_move_of_a_host_atom_Å": 0.17, "the_cell's_moment_μB": 0, "highest_filled_orbital": {"eV": 2.08, "percent_on_the_guest": 80}, "lowest_empty_orbital": {"eV": 7.8, "percent_on_the_guest": 17}}, "-1": {"nearest_atoms_Å": {"O": [2.13, 2.72], "Si": [2.22, 2.72]}, "largest_move_of_a_host_atom_Å": 2.34, "the_cell's_moment_μB": 0, "highest_filled_orbital": {"eV": 2.96, "percent_on_the_guest": 55}, "lowest_empty_orbital": {"eV": 8.11, "percent_on_the_guest": 10}}}}, "DD-RSH-CAM": {"moments_and_shares": "Hirshfeld's and Voronoi's, in our DFT code", "by_charge": {"+2": {"nearest_atoms_Å": {"O": [1.89, 1.89, 2.23, 2.23]}, "largest_move_of_a_host_atom_Å": 0.37, "the_cell's_moment_μB": 1, "moment_on_the_guest_μB": 0.9, "highest_filled_orbital": {"eV": -0.12, "percent_on_the_guest": 0}, "lowest_empty_orbital": {"eV": 9.02, "percent_on_the_guest": 72}}, "+1": {"nearest_atoms_Å": {"O": [1.97, 1.98, 2.5, 2.5]}, "largest_move_of_a_host_atom_Å": 0.2, "the_cell's_moment_μB": 0, "highest_filled_orbital": {"eV": 1.53, "percent_on_the_guest": 74}, "lowest_empty_orbital": {"eV": 10.97, "percent_on_the_guest": 15}}, "-1": {"nearest_atoms_Å": {"O": [2.15, 2.7, 2.7], "Si": [2.26]}, "largest_move_of_a_host_atom_Å": 2.37, "the_cell's_moment_μB": 0, "highest_filled_orbital": {"eV": 3.78, "percent_on_the_guest": 41}, "lowest_empty_orbital": {"eV": 11.25, "percent_on_the_guest": 8}}}}}, "structure": {"host": {"relaxed_in": "r²SCAN", "relaxed_by": "our DFT code", "cell": {"a": 4.92, "c": 5.416}, "sites": [["Si", "3a", 0.4689, 0, "2/3"], ["O", "6c", 0.1439, 0.7308, 0.5489]], "starting_structure": "a measured one from the Crystallography Open Database"}, "defect_in_r²SCAN": {"supercell_vectors_Å": [[-4.92, -8.521, 0.0], [-9.839, 0.0, 0.0], [0.0, 0.0, -10.832]], "the_16_nearest_atoms_from_the_guest_by_charge_Å": {"+2": [["O", 0.02, 1.88, 0.28], ["O", 0.02, -1.88, -0.27], ["O", 1.03, 0.96, -1.78], ["O", 1.03, -0.96, 1.79], ["O", -1.83, -0.66, -1.47], ["O", -1.83, 0.66, 1.48], ["Si", 1.11, 2.36, -0.91], ["Si", 1.11, -2.36, 0.93], ["Si", -1.48, -2.17, -0.97], ["Si", -1.48, 2.17, 0.99], ["Si", 2.02, -0.08, -2.64], ["Si", 2.02, 0.08, 2.66], ["O", 2.98, -0.67, -1.49], ["O", 2.99, 0.67, 1.51], ["O", -2.42, -2.67, 0.22], ["O", -2.42, 2.67, -0.2]], "+1": [["O", -0.06, 1.89, 0.2], ["O", -0.07, -1.89, -0.24], ["O", -1.97, 0.69, 1.5], ["O", 1.06, -1.21, 2.02], ["O", -1.97, -0.67, -1.54], ["O", 1.05, 1.22, -2.08], ["Si", 1.02, -2.4, 0.92], ["Si", 1.01, 2.4, -0.97], ["Si", -1.56, 2.13, 0.89], ["Si", -1.55, -2.12, -0.95], ["O", 2.84, 0.61, 1.47], ["O", 2.83, -0.6, -1.53], ["Si", 1.95, -0.01, 2.67], ["Si", 1.94, 0.01, -2.73], ["O", 2.43, 2.59, -0.26], ["O", 2.44, -2.59, 0.19]], "-1": [["O", -1.72, -0.06, 1.26], ["Si", 1.25, 1.17, -1.38], ["Si", -1.94, 1.58, 1.08], ["O", -0.55, 2.25, 1.47], ["O", 1.38, -1.86, 1.5], ["O", 0.46, -2.59, -0.86], ["O", -1.47, -1.37, -2.15], ["O", -2.27, 1.85, -0.48], ["O", 1.63, 0.35, -2.78], ["O", 2.71, 1.64, -0.74], ["O", 1.5, 0.31, 2.9], ["Si", -1.0, -2.77, -1.52], ["O", 0.68, 2.6, -2.0], ["Si", 2.41, -0.83, 2.22], ["Si", 1.37, -3.06, 0.41], ["O", 3.36, -0.22, 1.08]]}}}, "notes": {"on all the methods": ["Charges from +3 to −1 were calculated, in a supercell of 72 atoms whose images lie 9.8 Å apart. There, at one mean-value k-point, away from Γ, VASP relaxed 71 defect structures with PBEsol, and then, with r²SCAN, the best at each charge that the defect held. A relaxation stops, often at its first step in the second functional, once it is predicted to gain under 4 meV more in the first or 8 meV in the second (16 after its first step), and that gain is counted. One that runs out of steps may have up to 50 meV left. The size correction (after Kumagai and Oba) uses a static permittivity of 4.4 to 4.6 by axis. Of the structures in PBEsol, 40 began from random places, at charges of +2, +1, 0 and −1. Where PBEsol left other forms near the best there, the lowest few were relaxed in r²SCAN too. Last, eight in PBEsol began from the best structure of a nearby charge. That stage found no clearly lower state that is counted. Since the first supercell's size can decide between close structures, three more of them, at a charge of −1, were relaxed in r²SCAN in a larger one too. No clearly lower state came of that. After all that, one more structure was supplied, since other runs of ours suggested a lower state or a further stable charge. At −1 there was one from a separate search of ours for the same defect, in r²SCAN and HSE06, whose moves of the atoms were copied from a wider supercell. That one was relaxed in r²SCAN in the first supercell and, if it was sound there, in the larger one, which decides. That lowered r²SCAN's own state by 0.44 eV at −1. No such find was supplied at other charges, whose changes in the larger supercell stay as they were.", "But for what was supplied, only its likeliest places and some random ones were calculated, so a lower one may have been missed.", "A guest that takes a host atom's site, and leaves that atom between the others, can count as this defect too, but the search often misses such forms. The values aren't compared with those of the two as separate defects, which may cost less.", "Only the nearest neighbours are listed, so longer bonds may be left out.", "Every value leaves out spin–orbit coupling, which in r²SCAN hardly changes the host's gap.", "The host was relaxed with its symmetry kept. On a coarser k-mesh that both codes took, VASP's gap with the supercell's PAW files differs from our DFT code's in HSE06 by −0.005 eV (−0.1%), and in DD-RSH-CAM by −0.001 eV (+0.0%).", "DD-RSH-CAM's share of exact exchange comes from the electronic permittivity in r²SCAN, and wasn't made self-consistent. Fitted to the screening in the random-phase approximation on r²SCAN's bands, its inverse range is 1.42 Å⁻¹.", "The search can still miss a lower structure. In 91 settled defects of a random sample, twelve further random starting structures at each charge that they held lowered the least energy at some Fermi level by over 0.1 eV in 11, in r²SCAN's first supercell. The median of those falls was 0.4 eV (17% of the gap), and the largest 1.9 eV. Counting unstable charges too, 27 of 424 states fell by over 0.1 eV. This record's values include no such further random structures.", "To scale any error here, 0.1 eV is 1.3% of this crystal's gap in HSE06. The tests and other runs of ours that the methods' notes cite mostly used earlier builds of the programs."], "on r²SCAN": ["Aligned by the mean electrostatic potential, HSE06's valence-band top lies 0.89 eV below r²SCAN's, and its conduction-band bottom 0.30 eV above r²SCAN's, whose gap is 6.60 eV with the supercell's settings. Unless it is said below, a deep level stays put while those edges move, so its depth changes by that edge's shift.", "With r²SCAN, VASP also relaxed the states that are stable or nearly so in a larger supercell, of 162 atoms whose images lie 13.8 Å apart, and corrected them likewise. That changed their energies by +0.01 eV at +2, 0.00 eV at +1, +0.01 eV at 0 and +0.11 eV at −1. The results include those changes, while the structures and the relaxation that follows a capture are the first cell's. Any other charge takes the change of the nearest one that was repeated. Counting from the valence-band top, the first cell alone gave (+2/+1) at 1.38 eV; (+1/−1) at 5.80 eV.", "The level (+1/−1) takes more than one electron at once (negative U), and there the charge 0 lies 0.47 eV higher.", "At a charge of +1, it has 2 O at 1.90 Å. At a charge of +2, with one unpaired electron and 70% of the atoms' spin on one Cu, it has 4 O at 1.90 to 2.28 Å. At a charge of −1, it has 1 O at 2.13 Å and 1 Si at 2.20 Å, and 2 O atoms have moved 2.1 to 2.4 Å off their sites.", "At a charge of −1 the defect can capture a hole from the valence-band top, which frees 5.39 eV. The atoms then rearrange, by 17.9 amu^½ Å in mass-weighted distance, and give 2.50 eV to phonons, so the emission peaks at 2.89 eV. Of that relaxation, 0.37 eV is the correction for the cell's size, mostly for the ions' polarisation beyond it. The motion and its forces are only those within the cell. An atom moves by 1.5 Å or more, even to the nearest copy of the final structure. Any error in HSE06's gap passes into these energies. So this capture's relaxation may include a step from one well to another, which one pair of parabolas doesn't describe, and no phonon energy, Huang–Rhys factor, barrier or width is given. This capture is at the level (0/−1), 5.39 eV above the valence-band top and 2.40 eV below the conduction-band bottom. That isn't among the levels above, since the state at a charge of 0 misses being stable by 0.47 eV where it comes nearest. In that state, with one unpaired electron and 77% of the atoms' spin on one Cu and two O, it has 4 O at 2.13 to 2.53 Å and 1 Si at 2.32 Å. This isn't the light of a transition within Cu's own d or f shells, which wasn't calculated. The hole is taken from its band's edge, though by this method it first traps itself in this crystal, by 0.68 eV, which would lower the zero-phonon line by as much. In our tests of an earlier version of this method in GaN, emission peaks were 0.15 to 0.9 eV too low, or 4 to 26% of its gap.", "Where Cu has a partly filled d or f shell, its levels are less sure, since r²SCAN misplaces such a shell.", "With the Fermi level less than 1.67 eV above the valence-band top its energy is below zero, so it would form until it had pushed the Fermi level back.", "The size correction reaches 2.0 eV in the first supercell, so the energy at a charge of +2 is less sure. HSE06 often makes so wide a gap too narrow, by a few tenths of an eV or, in the widest, by over 2 eV, so levels may lie further from one edge or both than is given, and one just inside the true gap may be missed. The edges' error also passes into the formation energies of charged states, and of those with a shallow or localised carrier.", "The chemical potentials rest on energies at 0 K in r²SCAN, by our DFT code, of the elements, the host and any competing phases, each relaxed within its symmetry and searched for lower magnetic states in small cells. Those phases were picked from lists of known and predicted crystals by earlier calculations and learned potentials' estimates, so one may have been missed. Unmeasured cells that seem to be only the host with a little of the guest weren't counted."], "on HSE06": ["Our DFT code then relaxed the perfect cell and five of the defect's structures in HSE06, on the same lattice. The perfect cell's atoms moved by up to 0.02 Å, which gained 0.04 eV, and the defect's structures were given the same moves beforehand. The valence-band top and the gap of 7.82 eV are HSE06's by our DFT code for the crystal's own cell, whose atoms were relaxed likewise, but on a k-mesh and with its symmetry kept. That widened the gap by 0.03 eV.", "At each structure's end our DFT code searched for a lower electronic state, with the net spin free. The atoms were held in that search, so it can miss a state that is lower only once they have moved. For the states that count it found none more than 0.03 eV lower.", "Last, this hybrid relaxed the defect straight from each supplied structure. At −1 that gave the state that counts, whose gain on relaxing is from there.", "With r²SCAN, VASP also relaxed the states that are stable or nearly so in a larger supercell, of 162 atoms whose images lie 13.8 Å apart, and corrected them likewise. That changed their energies by +0.01 eV at +2, 0.00 eV at +1, +0.01 eV at 0 and +0.11 eV at −1. HSE06 wasn't run in that cell, and its energies at those charges are given the same changes. Any other charge takes the change of the nearest one that was repeated.", "As the Fermi level rises through the gap, the defect's charge goes from +2 to +1, then −1. (+2/+1) lies 1.46 eV above the valence-band top and 6.36 eV below the conduction-band bottom. (+1/−1) lies 5.87 eV above the valence-band top and 1.95 eV below the conduction-band bottom. It takes more than one electron at once (negative U), and there the charge 0 lies 0.60 eV higher.", "Counting from the valence-band top, the study from r²SCAN's energies, in HSE06's gap of 7.79 eV on r²SCAN's structure, has (+2/+1) at 1.37 eV; (+1/−1) at 5.86 eV.", "At a charge of +1, it has 2 O at 1.91 Å. At a charge of +2, with one unpaired electron and 78% of the atoms' spin on one Cu, it has 4 O at 1.89 to 2.26 Å. At a charge of −1, it has 1 O at 2.13 Å and 1 Si at 2.22 Å, and 2 O atoms have moved 2.1 to 2.3 Å away from it.", "The defect's own relaxation in HSE06 gained 0.01 eV at +2, 0.01 eV at +1, 0.01 eV at 0 and 2.55 eV at −1.", "At a charge of +2 the defect can capture an electron from the conduction-band bottom, which frees 6.36 eV. The atoms then move, by 3.7 amu^½ Å in mass-weighted distance, and give 1.26 eV to phonons, so the emission peaks at 5.10 eV. Of that relaxation, 0.37 eV is the correction for the cell's size, mostly for the ions' polarisation beyond it. The motion and its forces are only those within the cell. By the forces that set off that motion, the phonons' mean energy is 83 meV, and so the Huang–Rhys factor is 15. That makes the band 0.76 eV wide at half its height in the cold, and 0.79 eV at 300 K. The two states' parabolas cross 5.2 eV up, which is the classical barrier to capture without light. Any error in HSE06's gap passes into these energies. Stiff modes rule the phonons' mean energy, so the Huang–Rhys factor is a lower bound. This isn't the light of a transition within Cu's own d or f shells, which wasn't calculated. This hybrid's light, as it's calculated here, wasn't checked against measurement.", "Where Cu has a partly filled d or f shell, its levels are less sure, since its starting structures and spins come mostly from semilocal functionals, and a hybrid too can misplace such a shell.", "HSE06 often makes so wide a gap too narrow, by a few tenths of an eV or, in the widest, by over 2 eV, so levels may lie further from one edge or both than is given, and one just inside the true gap may be missed."], "on DD-RSH-CAM": ["Our DFT code then relaxed the perfect cell and five of the defect's structures in DD-RSH-CAM, on the same lattice. The perfect cell's atoms moved by up to 0.10 Å, which gained 1.10 eV, and the defect's structures were given the same moves beforehand. The valence-band top and the gap of 10.96 eV are DD-RSH-CAM's by our DFT code for the crystal's own cell, whose atoms were relaxed likewise, but on a k-mesh and with its symmetry kept. That widened the gap by 0.13 eV. DD-RSH-CAM's share of exact exchange falls from 100% at short range to 42% at long range, which is the inverse of the crystal's electronic permittivity, and is half way between at 0.3 Å.", "At each structure's end our DFT code searched for a lower electronic state, with the net spin free. The atoms were held in that search, so it can miss a state that is lower only once they have moved. For the states that count it found none more than 0.03 eV lower.", "Last, this hybrid relaxed the defect straight from each supplied structure. At −1 that gave the state that counts, whose gain on relaxing is from there.", "With r²SCAN, VASP also relaxed the states that are stable or nearly so in a larger supercell, of 162 atoms whose images lie 13.8 Å apart, and corrected them likewise. That changed their energies by +0.01 eV at +2, 0.00 eV at +1, +0.01 eV at 0 and +0.11 eV at −1. DD-RSH-CAM wasn't run in that cell, and its energies at those charges are given the same changes. Any other charge takes the change of the nearest one that was repeated.", "As the Fermi level rises through the gap, the defect's charge goes from +2 to +1, then −1. (+2/+1) lies 4.51 eV above the valence-band top and 6.46 eV below the conduction-band bottom. (+1/−1) lies 8.21 eV above the valence-band top and 2.76 eV below the conduction-band bottom. It takes more than one electron at once (negative U), and there the charge 0 lies 0.76 eV higher.", "Counting from the valence-band top, the study from r²SCAN's energies, in HSE06's gap of 7.8 eV, has (+2/+1) at 1.37 eV; (+1/−1) at 5.86 eV. That puts (+2/+1) 6.42 eV and (+1/−1) 1.93 eV below HSE06's conduction-band bottom.", "At a charge of +1, it has 2 O at 1.97 Å. At a charge of +2, with one unpaired electron and 91% of the atoms' spin on one Cu, it has 4 O at 1.89 to 2.23 Å. At a charge of −1, it has 1 O at 2.15 Å and 1 Si at 2.26 Å, and 2 O atoms have moved 2.2 to 2.4 Å off their sites.", "The defect's own relaxation in DD-RSH-CAM gained 0.10 eV at +2, 0.10 eV at +1, 0.10 eV at 0 and 3.36 eV at −1.", "At a charge of +2 the defect can capture an electron from the conduction-band bottom, which frees 6.46 eV. The atoms then move, by 3.5 amu^½ Å in mass-weighted distance, and give 1.31 eV to phonons, so the emission peaks at 5.15 eV. Of that relaxation, 0.39 eV is the correction for the cell's size, mostly for the ions' polarisation beyond it. The motion and its forces are only those within the cell. By the forces that set off that motion, the phonons' mean energy is 90 meV. That makes the band 0.81 eV wide at half its height in the cold, and 0.83 eV at 300 K. The two states' parabolas cross 5.1 eV up, which is the classical barrier to capture without light. Any error in DD-RSH-CAM's gap passes into these energies. Stiff modes rule the phonons' mean energy, and far softer ones the atoms' motion, so that Huang–Rhys factor can't be trusted. This isn't the light of a transition within Cu's own d or f shells, which wasn't calculated. This hybrid's light, as it's calculated here, wasn't checked against measurement.", "Where Cu has a partly filled d or f shell, its levels are less sure, since its starting structures and spins come mostly from semilocal functionals, and a hybrid too can misplace such a shell.", "In our tests on oxides of Zn, Cd or main-group metals, DD-RSH-CAM's gap was usually wider than the measured one, in nine of them by 0.7 eV on average. So this gap may be too wide, and levels may lie nearer one edge or both than is given."]}, "run_times": ["HSE06 single point, with a search for lower states, in our DFT code, 2 runs (72 to 73 atoms): 74 to 142 s each on 8 vCPUs (AMD EPYC).", "HSE06 relaxation, with a search for lower states, in our DFT code, 3 runs (72 to 73 atoms): 133 to 1,095 s each on 8 vCPUs (AMD EPYC, Intel Xeon).", "HSE06 band edges of the host in our DFT code (9 atoms): 10 s on 16 vCPUs (AMD EPYC).", "HSE06 relaxation of the host's own cell in our DFT code (9 atoms): 19 s on 8 vCPUs (AMD EPYC).", "HSE06 band edges of the host in our DFT code (9 atoms): 29 s on 8 vCPUs (Intel Xeon).", "HSE06 relaxation, with a search for lower states, in our DFT code, 2 runs (73 atoms): 18 to 23 s each on one H100.", "HSE06 relaxation, with a search for lower states, in our DFT code, 2 runs (73 atoms): 17 to 20 s each on one H200.", "DD-RSH-CAM single point, with a search for lower states, in our DFT code (72 atoms): 212 s on 8 vCPUs (AMD EPYC).", "DD-RSH-CAM relaxation, with a search for lower states, in our DFT code, 3 runs (72 to 73 atoms): 233 to 1,919 s each on 8 vCPUs (AMD EPYC, Intel Xeon).", "DD-RSH-CAM band edges of the host in our DFT code (9 atoms): 22 s on 16 vCPUs (AMD EPYC).", "DD-RSH-CAM relaxation of the host's own cell in our DFT code (9 atoms): 56 s on 8 vCPUs (AMD EPYC).", "DD-RSH-CAM band edges of the host in our DFT code (9 atoms): 30 s on 8 vCPUs (AMD EPYC).", "DD-RSH-CAM relaxation, with a search for lower states, in our DFT code, 4 runs (73 atoms): 33 to 63 s each on one H200.", "DD-RSH-CAM single point, with a search for lower states, in our DFT code (73 atoms): 17 s on one H200.", "HSE06 single point of a reference in our DFT code (1 atoms): 38 s on 8 vCPUs (AMD EPYC).", "r²SCAN single point, with a search for lower states, in our DFT code, 4 runs (72 to 73 atoms): 26 to 73 s each on 8 vCPUs (AMD EPYC, Intel Xeon).", "r²SCAN single point of a reference in our DFT code (1 atoms): 4 s on 8 vCPUs (AMD EPYC).", "G₀W₀ of the host in our DFT code (9 atoms): 6 s on 16 vCPUs (AMD EPYC).", "G₀W₀ of a doped supercell in our DFT code, 2 runs (73 atoms): 36 to 37 s each on 16 vCPUs (AMD EPYC)."]}